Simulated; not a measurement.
{"step": "O–H → H on another O, sought towards the channel's middle, in a cell of charge +1", "site": "one of the stack's own O atoms", "place": "5.5 Å into the amorphous HfO₂ from interface 2, amorphous InGa₃Zn₂O₈ over amorphous HfO₂", "stack": "amorphous HfO₂ on amorphous InGa₃Zn₂O₈", "series": ["a proton's hop in amorphous HfO₂, towards the channel's middle, in a stack of amorphous HfO₂ on amorphous InGa₃Zn₂O₈, by its depth at interface 2, amorphous InGa₃Zn₂O₈ over amorphous HfO₂"], "model": "The clean cell has 260 atoms and is 11.0 × 11.0 Å in the plane. It repeats 14 Å of amorphous InGa₃Zn₂O₈ and 12 Å of amorphous HfO₂, with no vacuum. The periodic stack has 14 Å of amorphous InGa₃Zn₂O₈ and 12 Å of amorphous HfO₂, with two abrupt interfaces and no hydrogen. Both glasses were melted and quenched together, with walls to keep their cations from mixing, on the learned potential NEP89, and then annealed on the learned potential PET-MAD, while a restraint kept the layers from polarising along the normal. This one was chosen from 8 that r²SCAN relaxed, by their energies, gaps, built-in fields and odd coordinations. It was quenched as InGaZnO₄, and Ga then replaced half of the In, evenly in depth and on the sites with fewer neighbours. r²SCAN aged it by keeping whichever of 601 local disturbances lowered it, and relaxed its atoms and its period at a fixed area. The glass rearranged on that replacement, with atoms moving by up to 2.3 Å, so a site may have other neighbours than in the InGaZnO₄ stack. It is one model of many possible local structures.", "method": "Plane-wave PAW DFT in our DFT code, with waves that fade out about a cutoff of 510 eV and end at 561, the one k-point (¼, ¼, ¼) and 0.01 eV of Gaussian smearing. A model of springs sketched routes for this step, with its possible partners and the sides from which they meet. PET-MAD and another learned potential followed those, and proposed 3 routes. The meta-GGA r²SCAN took a single point at each one's top, and relaxed the ends of the lowest 2, with all atoms free in a fixed lattice. It ran a climbing-image nudged elastic band of five inner images on 1 of them. The screened hybrid HSE06 then relaxed that route's ends and band again. The values in the double range-separated hybrid HISS are single points on HSE06's structures. A charge's periodic images are removed by this study's own solution of Komsa and Pasquarello's model for layered dielectrics. A band edge is the bulk's in the same functional, lined up by the potential in its layer. Every functional's start, top and end were solved with a search for lower electronic states. This is one step at one site of one model, and another mechanism can be lower. The energies have no vibrations, tunnelling or temperature.", "known_errors": "Against 10 measured activation energies of H₂'s reaction with dangling bonds and of the H's loss, with zero-point terms, HSE06 was 0.35 eV off on average (16% of their size). That missed our marks, but beat predicting no change between like cases. The others' mean misses were: HISS 0.36 eV (17%), r²SCAN 0.39 eV (18%). At the Si and Ge of a channel, its barriers counted from H₂ in the gas were on average 0.33 eV too low (21%), and its energies to free an H atom 0.48 eV too high (18%). Some of the measured barriers count from H₂ dissolved in the oxide, which could move that first error by 0.1 eV (6%) either way. Those are all in Si, SiGe, SiC or SiO₂, and no other material's, passivant's or step's energy was checked. In 162 cases drawn at random, a wider search from another seed found a top over 0.1 eV lower in r²SCAN for 11, by up to 1.05 eV (65% of its barrier). In 124 cases, VASP's r²SCAN barrier on the same structures differed by 0.01 eV on average (0.9%).", "notes": ["The two paths differ in whether Hf177–H261 changes, so some of the functionals' spread may come from that."], "conventions": "The reaction energy is the end's less the start's. Each is this route's own local minimum, with the reactants or the products side by side, and their lowest form can lie well under it. Atoms keep their numbers in the clean stack, but for added ones and the site's own H, which follow those, and z runs across the layers. Each near atom is given in one periodic image, so a bond may cross the cell's edge. An IAO charge is an atom's charge in our DFT code's intrinsic atomic orbitals. This thin cell's gap is wider than the bulk's, so it can hold a carrier on atoms that it would leave in a thick layer.", "bonds_in_HSE06": {"broken": ["O120–Hf177", "Hf171–O255", "O194–H261"], "formed": ["O120–Hf153", "O219–H261"]}, "barrier_eV": {"HSE06": 0.03, "HISS": 0.01, "r²SCAN": 0.03}, "reverse_barrier_eV": {"HSE06": 0.7, "HISS": 0.76, "r²SCAN": 0.66}, "reaction_energy_eV": {"HSE06": -0.67, "HISS": -0.75, "r²SCAN": -0.63}, "agreement_of_the_functionals": {"spread_of_the_barrier": "0.02 eV, where HSE06's barrier is 0.03 eV", "all_give_the_reaction_energy_one_sign": true}, "paths": {"HSE06": {"distance_along_it_angstrom": [0.0, 0.65, 1.2, 1.85, 2.37, 3.03, 3.56], "uncorrected_energy_eV": [0.0, 0.04, 0.0, -0.08, -0.48, -0.61, -0.66], "lengths_angstrom": {"O120–Hf153": [2.89, 2.78, 2.69, 2.32, 2.25, 2.23, 2.22], "O120–Hf177": [2.21, 2.26, 2.33, 2.76, 2.89, 2.95, 2.98], "Hf171–O255": [2.49, 2.62, 2.73, 2.91, 2.92, 2.94, 2.97], "O194–H261": [1.01, 0.97, 0.99, 1.11, 1.63, 2.09, 2.45], "O219–H261": [2.73, 2.21, 1.75, 1.33, 0.99, 0.96, 0.97]}}, "r²SCAN": {"distance_along_it_angstrom": [0.0, 0.65, 1.26, 1.83, 2.37, 3.04, 3.57], "uncorrected_energy_eV": [0.0, 0.03, 0.0, -0.05, -0.44, -0.58, -0.62], "lengths_angstrom": {"O120–Hf153": [2.87, 2.77, 2.66, 2.33, 2.26, 2.24, 2.23], "O120–Hf177": [2.22, 2.27, 2.35, 2.74, 2.86, 2.93, 2.97], "Hf171–O255": [2.46, 2.54, 2.66, 2.84, 2.86, 2.9, 2.95], "Hf177–H261": [2.27, 2.56, 2.87, 3.03, 3.4, 3.68, 3.92], "O194–H261": [1.02, 0.97, 1.0, 1.11, 1.67, 2.14, 2.47], "O219–H261": [2.72, 2.21, 1.69, 1.34, 0.99, 0.97, 0.98]}}}, "hydrogen's_vibrations_in_r²SCAN": {"moving_atoms_with_all_others_held": ["H261"], "harmonic_modes_per_cm": {"start": [891, 1043, 2648], "top": [363, 885, 3516], "end": [702, 811, 3451]}, "note": "The top's unstable mode needs atoms that are held here, so it isn't among these, and the top's zero-point term keeps a mode too many.", "zero_point_energy_to_add_eV": {"barrier": {"H": 0.011, "D": 0.008}, "reverse_barrier": {"H": -0.012, "D": -0.009}, "reaction_energy": {"H": 0.024, "D": 0.017}}}, "rates": {"about": "Estimates as (kT/h) exp(−barrier/kT), with any zero-point term above, and with no entropy or tunnelling. They are for atoms that already lie as at that end, so the supply of a reactant isn't in them. A barrier under 0.15 eV has none, nor has a path with no top between its ends, or an end that is held or that lies over a dip. The isotope ratio is from the harmonic partition functions of the modes above. An error of 0.1 eV is a factor of 18 at 125 °C, and of 6 at 400 °C.", "reverse at 125 °C": {"log10_per_second": {"HSE06": 4.2, "HISS": 3.5, "r²SCAN": 4.7}, "spread_in_decades": 1.2, "rate_over_that_with_D_for_every_moving_H": 1.0}, "reverse at 400 °C": {"log10_per_second": {"HSE06": 8.0, "HISS": 7.5, "r²SCAN": 8.3}, "spread_in_decades": 0.8, "rate_over_that_with_D_for_every_moving_H": 1.0}}, "electrons_in_HSE06": {"gap of amorphous InGa₃Zn₂O₈, eV": 2.86, "start": {"iao_charges": {"H261": 0.38, "O194": -0.73, "O219": -0.78}}, "top": {"iao_charges": {"H261": 0.4, "O194": -0.71, "O219": -0.8}}, "end": {"iao_charges": {"H261": 0.39, "O194": -0.76, "O219": -0.76}}}, "ends_in_HSE06": {"start": [{"atom": "H261", "bonds_angstrom": {"O194": 1.008}}, {"atom": "O194", "bonds_angstrom": {"H261": 1.008, "Hf158": 2.064, "Hf177": 2.246, "Hf163": 2.294}, "bond_angles_degrees": [78.6, 97.8, 102.4, 106.3, 124.0, 132.7]}, {"atom": "O219", "bonds_angstrom": {"Hf145": 2.035, "Hf166": 2.048, "Hf162": 2.315}, "bond_angles_degrees": [100.2, 101.3, 117.3]}], "end": [{"atom": "H261", "bonds_angstrom": {"O219": 0.97}}, {"atom": "O194", "bonds_angstrom": {"Hf158": 1.991, "Hf177": 2.045, "Hf163": 2.226}, "bond_angles_degrees": [98.8, 102.4, 110.6]}, {"atom": "O219", "bonds_angstrom": {"H261": 0.97, "Hf145": 2.192, "Hf166": 2.244, "Hf162": 2.461}, "bond_angles_degrees": [98.1, 99.0, 99.8, 111.4, 115.0, 126.3]}]}, "near_atoms_in_HSE06_angstrom": {"start": {"H261": [-0.11, -0.27, -0.39], "O194": [0.7, 0.31, -0.56], "O87": [-0.73, -1.62, -0.84], "O219": [-0.54, 1.26, 1.82], "Hf177": [1.11, -1.44, -1.91], "O92": [-2.24, 0.57, -1.21], "Hf166": [-1.77, 1.83, 0.29], "Hf158": [2.43, 0.63, 0.51], "O202": [-0.3, 2.87, -0.69], "Hf163": [0.78, 1.96, -2.15], "O252": [0.31, 0.11, -3.11], "O106": [-0.48, -1.81, 2.47], "Hf142": [-1.03, -2.91, 0.78], "O100": [2.28, -0.64, 2.22], "O241": [2.72, -1.72, -0.69], "O247": [-2.99, 0.64, 1.54], "O223": [2.45, 2.24, -0.75], "O258": [2.31, 1.86, 2.07], "O232": [2.83, 0.06, -2.51], "Hf145": [0.5, 2.73, 2.78], "Hf162": [-2.1, 0.69, 3.43], "O120": [1.03, -3.62, -1.6], "O184": [-0.11, 4.15, 1.51], "O255": [1.17, -2.23, -3.77], "O204": [-1.16, 2.45, 3.95], "Hf153": [0.25, 4.81, -0.51], "Hf171": [3.28, -3.05, -4.8]}, "top, those over 0.1 Å from the start": {"H261": [0.0, 0.0, 0.0], "Hf177": [1.02, -1.45, -1.84]}, "end, those over 0.1 Å from the start": {"H261": [-0.1, 0.27, 1.73], "O194": [0.76, 0.49, -0.55], "O87": [-0.82, -1.75, -0.91], "O219": [-0.46, 1.17, 1.82], "Hf177": [0.91, -1.16, -1.76], "Hf166": [-1.75, 1.85, 0.12], "Hf158": [2.44, 0.75, 0.49], "Hf163": [0.91, 2.07, -2.11], "O252": [0.37, 0.26, -3.12], "O106": [-0.53, -1.71, 2.43], "O100": [2.17, -0.57, 2.22], "O241": [2.62, -1.78, -0.84], "O223": [2.58, 2.35, -0.69], "O232": [2.89, 0.23, -2.43], "Hf145": [0.53, 2.86, 2.81], "Hf162": [-2.24, 0.72, 3.46], "O120": [0.95, -4.12, -1.46], "O255": [0.92, -2.19, -3.51], "O204": [-1.22, 2.48, 3.79], "Hf153": [0.28, 4.96, -0.57], "Hf171": [3.4, -3.11, -4.86]}}, "other_routes_in_r²SCAN": ["Its start relaxed to the end's bonds, or most of the way."], "run_times": ["r²SCAN relaxation in our DFT code (260 atoms): 227 s on 16 vCPUs (AMD EPYC).", "r²SCAN single point with a search for lower states in our DFT code, 4 runs (260 to 261 atoms): 189 to 305 s each on 32 vCPUs (AMD EPYC).", "sketches of the reaction's routes from a model of springs: 5 s on 2 vCPUs (AMD EPYC).", "searches for saddles and their ends with a learned potential, and not DFT (261 atoms): 13 s on one shared H100.", "r²SCAN single point in our DFT code, 3 runs (261 atoms): 69 to 99 s each on 16 vCPUs (AMD EPYC).", "r²SCAN relaxation of a reaction's end in our DFT code, 6 runs (261 atoms): 188 to 448 s each on 16 vCPUs (AMD EPYC).", "search of the reaction's routes with the learned potential PET-MAD (261 atoms): 772 s on 16 vCPUs (AMD EPYC).", "r²SCAN elastic band in our DFT code (261 atoms): 621 s on 32 vCPUs (AMD EPYC).", "HSE06 relaxation in our DFT code (260 atoms): 405 s on 32 vCPUs (AMD EPYC).", "HSE06 single point with a search for lower states in our DFT code (260 atoms): 1,134 s on 32 vCPUs (AMD EPYC).", "HSE06 relaxation of a reaction's end in our DFT code, 2 runs (261 atoms): 26 to 27 s each on one H200.", "HSE06 elastic band in our DFT code (261 atoms): 119 s on one H200.", "HSE06 single point with a search for lower states in our DFT code, 3 runs (261 atoms): 62 to 64 s each on one H200.", "HISS single point with a search for lower states in our DFT code, 2 runs (261 atoms): 79 to 87 s each on one H200.", "HISS single point with a search for lower states in our DFT code (260 atoms): 1,857 s on 32 vCPUs (Intel Xeon).", "HISS single point with a search for lower states in our DFT code (261 atoms): 110 s on one H100.", "r²SCAN displacements of hydrogen in our DFT code, 3 runs (261 atoms): 293 to 380 s each on 16 vCPUs (AMD EPYC)."]}